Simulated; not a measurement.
{"material": "amorphous Zn₅₀Ge₂₆Sn₂₄ oxide", "family": "amorphous oxide semiconductors", "design": {"base": "Zn", "second": "Sn", "second_percent": 24, "third": "Ge", "third_percent": 26, "fourth": null, "fourth_percent": 0}, "nominal_atomic_percent": {"Ge": 10.4, "O": 60.0, "Sn": 9.6, "Zn": 20.0}, "method": "One cell of this glass, which learned potentials quenched from the melt and DFT then relaxed. One cell's values scatter about the glass's. Springs kept the hot anions from pairing. So fast a quench leaves more disorder than a real glass has, and the composition may really crystallise or unmix. VASP then calculated the cells in r²SCAN+rVV10 at one k-point, without spin. A cell counts as relaxed if no force is over 0.15 eV/Å. A learned potential proposes how the ions follow a strain or a field, and directions in which it slides are pinned. That can leave one cell's modulus a fifth too high. The moduli are Voigt's averages, an upper bound. Neighbours are counted within 1.32 times the cation's usual distance to its three nearest anions, and their means are over the cations. The mean bond length averages each kind of bond's median. The formation energy is from the elements' crystals and molecules, whose runs had their own cutoff and k-meshes, with no correction. The electrons' responses are plain r²SCAN's. ε∞ is from our DFT code, by perturbation theory on a 3×3×3 mesh, with the cells as VASP had relaxed them. The ions' part of κ is VASP's, with Born charges from a finite field at one k-point. The spectrum is VASP's, of independent electrons on a 3×3×3 mesh, with the empty bands raised by HSE06's shift. Tauc's line is fitted where α is 30,000 to 200,000 per cm, and no gap is given where it ends well below the cells' lowest transitions. The index is at 633 nm, from our DFT code's ε∞, with that spectrum's dispersion.", "check_against_measurements": {"summary": "Against measurements on dense films and bulk glasses of oxides and oxynitrides, this method's mean error, and its root-mean-square error in a change, were: density 1% low and 5% (45 cases); Young's modulus 18% low and 21% (29 cases); index 1% high and 3% (34 cases); dielectric constant κ 3% low and 37% (76 cases); Tauc gap 13% low and 23% (31 cases, and 1 with no value). Over amorphous materials of all sorts, they were 1% high and 2% for 50 bond lengths, and 1% high and 13% for 53 coordination numbers. No formation energy or thermal conductivity was compared. Those cases had ε∞ from VASP's finite field at one k-point, so the index and κ with our DFT code's ε∞ haven't been compared with measurements.", "properties": {"density": {"bar": "met", "least_change_taken_as_resolved": "12%"}, "Young's modulus": {"bar": "missed, with an error in a change of 21% (23% among films), against a bar of 11% and 64% for predicting no change", "least_change_taken_as_resolved": "26%"}, "refractive index": {"bar": "missed, with an error in a change of 4.1% among films, against a bar of 3.5% and 19% for predicting no change", "least_change_taken_as_resolved": "7%"}, "dielectric constant κ": {"bar": "missed, with an error in a change of 37% (45% among films), against a bar of 15% and 90% for predicting no change", "least_change_taken_as_resolved": "57%"}, "mean bond length": {"bar": "missed, with an error in a change of 2.7% among films, against a bar of 2% and 22% for predicting no change", "least_change_taken_as_resolved": "4%"}, "mean coordination number": {"bar": "missed, with an error in a change of 13% (15% among films), against a bar of 10% and 69% for predicting no change", "least_change_taken_as_resolved": "17%"}}}, "atoms_in_the_cell": {"Ge": 11, "O": 60, "Sn": 9, "Zn": 20}, "density_g_per_cm3": 5.503, "youngs_modulus_gpa": 94.234, "mean_coordination": 4.575, "mean_bond_length_angstrom": 1.958, "formation_energy_ev_per_atom": -1.703, "static_dielectric_constant": 12.409, "refractive_index": 1.991, "bulk_modulus_gpa": 79.026, "shear_modulus_gpa": 36.209, "electronic_dielectric_constant": 3.81, "hse06_gap_between_levels_at_gamma_ev": 2.739, "failures": [], "structure_from_the_learned_potential": {"cubic_cell_side_angstrom": 10.798, "positions_angstrom": {"Ge": [[5.816, 9.227, 5.498], [8.789, 10.507, 8.292], [4.267, 5.687, 0.755], [0.012, 0.984, 3.059], [6.323, 1.564, 8.888], [2.379, 2.14, 9.341], [6.824, 8.106, 0.586], [0.434, 7.358, 7.845], [0.519, 7.023, 2.857], [4.693, 7.575, 9.213], [5.518, 1.228, 2.744]], "O": [[7.072, 7.029, 1.915], [8.655, 8.979, 4.294], [10.768, 4.596, 0.82], [2.407, 9.997, 0.14], [4.717, 1.205, 4.305], [6.192, 3.242, 9.381], [2.901, 8.694, 3.179], [9.707, 6.387, 3.081], [6.856, 10.593, 5.754], [1.31, 9.94, 5.743], [5.943, 8.705, 3.846], [3.302, 4.253, 0.492], [2.003, 7.701, 7.14], [8.763, 6.309, 10.531], [7.4, 5.719, 7.624], [4.387, 6.096, 2.449], [2.189, 4.924, 5.772], [3.687, 7.013, 10.569], [1.651, 5.664, 2.778], [4.43, 9.308, 9.034], [8.293, 4.19, 2.643], [1.662, 0.47, 3.057], [2.558, 3.492, 8.259], [9.946, 0.516, 4.506], [1.717, 2.037, 5.702], [7.127, 0.476, 2.466], [0.717, 7.79, 4.444], [7.955, 1.314, 8.201], [5.861, 5.031, 0.296], [7.448, 5.661, 4.671], [7.245, 2.44, 4.791], [6.38, 7.306, 9.828], [4.273, 0.613, 1.733], [9.932, 10.465, 7.0], [8.266, 9.098, 0.53], [4.645, 6.341, 8.002], [10.006, 0.153, 1.748], [8.519, 2.2, 0.196], [1.375, 2.303, 10.784], [4.132, 9.595, 6.009], [5.203, 1.192, 7.592], [5.339, 8.964, 0.958], [0.218, 8.334, 9.298], [9.77, 0.078, 9.764], [6.35, 0.469, 10.328], [0.116, 2.331, 7.992], [6.378, 7.833, 6.369], [0.459, 8.134, 1.516], [2.856, 3.388, 3.119], [9.872, 7.681, 6.736], [8.886, 4.107, 9.061], [10.138, 4.202, 5.853], [7.783, 9.175, 8.538], [5.709, 2.927, 2.2], [2.113, 0.528, 8.46], [3.748, 6.876, 5.112], [0.376, 5.629, 8.197], [4.008, 1.655, 10.013], [5.019, 4.532, 4.894], [0.076, 2.726, 2.708]], "Sn": [[6.618, 3.982, 3.762], [1.606, 3.658, 1.545], [1.102, 3.603, 6.776], [7.183, 5.124, 9.55], [3.263, 5.176, 4.036], [2.575, 8.522, 5.151], [4.333, 10.512, 10.778], [8.311, 0.313, 0.717], [10.254, 9.258, 5.345]], "Zn": [[10.394, 5.154, 9.872], [9.559, 2.264, 9.31], [3.771, 10.619, 7.62], [9.393, 4.895, 4.282], [3.1, 6.061, 6.982], [9.446, 3.199, 1.466], [7.58, 7.475, 3.818], [0.794, 0.764, 6.824], [5.907, 5.977, 6.062], [8.028, 0.167, 4.226], [8.584, 5.811, 1.595], [8.964, 4.653, 7.184], [7.972, 7.665, 7.435], [0.947, 10.162, 9.707], [5.94, 1.557, 5.845], [1.856, 9.68, 1.921], [2.8, 1.665, 4.164], [9.913, 8.033, 0.081], [5.023, 3.058, 0.29], [4.605, 8.098, 2.663]]}}, "structure_relaxed_by_dft": {"cubic_cell_side_angstrom": 10.766, "positions_angstrom": {"Ge": [[5.817, 9.215, 5.491], [8.747, 10.471, 8.27], [4.247, 5.676, 0.753], [0.022, 0.999, 3.069], [6.294, 1.569, 8.864], [2.355, 2.149, 9.296], [6.81, 8.076, 0.575], [0.445, 7.33, 7.814], [0.526, 7.001, 2.849], [4.674, 7.552, 9.168], [5.494, 1.218, 2.742]], "O": [[7.048, 6.997, 1.91], [8.645, 8.963, 4.265], [10.731, 4.597, 0.813], [2.398, 9.951, 0.13], [4.711, 1.184, 4.313], [6.152, 3.253, 9.331], [2.89, 8.652, 3.174], [9.68, 6.363, 3.074], [6.866, 10.573, 5.777], [1.322, 9.913, 5.725], [5.946, 8.706, 3.832], [3.269, 4.248, 0.477], [2.024, 7.677, 7.122], [8.739, 6.297, 10.48], [7.359, 5.689, 7.592], [4.39, 6.067, 2.454], [2.147, 4.932, 5.73], [3.662, 7.0, 10.531], [1.664, 5.647, 2.751], [4.425, 9.287, 8.988], [8.264, 4.176, 2.625], [1.669, 0.474, 3.044], [2.572, 3.507, 8.215], [9.929, 0.529, 4.52], [1.698, 2.046, 5.683], [7.111, 0.477, 2.467], [0.723, 7.749, 4.447], [7.926, 1.316, 8.169], [5.842, 5.014, 0.307], [7.42, 5.649, 4.66], [7.238, 2.434, 4.759], [6.359, 7.266, 9.789], [4.247, 0.601, 1.732], [9.907, 10.419, 6.991], [8.251, 9.075, 0.542], [4.632, 6.284, 7.985], [9.974, 0.179, 1.753], [8.461, 2.202, 0.198], [1.362, 2.294, 10.758], [4.123, 9.575, 5.98], [5.171, 1.206, 7.565], [5.322, 8.935, 0.948], [0.217, 8.309, 9.264], [9.735, 0.085, 9.743], [6.33, 0.468, 10.302], [0.154, 2.335, 8.012], [6.353, 7.816, 6.371], [0.456, 8.121, 1.512], [2.856, 3.363, 3.106], [9.846, 7.649, 6.708], [8.857, 4.093, 9.031], [10.087, 4.158, 5.83], [7.754, 9.128, 8.538], [5.684, 2.919, 2.191], [2.103, 0.525, 8.43], [3.766, 6.84, 5.103], [0.416, 5.596, 8.16], [3.989, 1.649, 9.977], [4.997, 4.482, 4.891], [0.074, 2.744, 2.718]], "Sn": [[6.592, 3.982, 3.738], [1.596, 3.654, 1.545], [1.087, 3.612, 6.758], [7.152, 5.109, 9.521], [3.258, 5.149, 4.023], [2.581, 8.481, 5.145], [4.314, 10.479, 10.74], [8.276, 0.315, 0.724], [10.232, 9.233, 5.329]], "Zn": [[10.375, 5.131, 9.823], [9.539, 2.251, 9.303], [3.749, 10.595, 7.582], [9.369, 4.869, 4.262], [3.087, 6.001, 6.977], [9.417, 3.189, 1.453], [7.575, 7.458, 3.803], [0.785, 0.762, 6.799], [5.854, 5.97, 6.032], [8.012, 0.208, 4.234], [8.572, 5.792, 1.576], [8.891, 4.599, 7.142], [7.954, 7.623, 7.416], [0.936, 10.142, 9.67], [5.933, 1.575, 5.843], [1.845, 9.648, 1.914], [2.801, 1.652, 4.17], [9.884, 8.009, 0.074], [4.99, 3.045, 0.291], [4.606, 8.078, 2.658]]}}, "run_times": ["r²SCAN response to a field in our DFT code, 4 runs (100 atoms): 27 to 42 s each on one H100."]}